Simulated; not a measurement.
{"formula": "Cu2HgIn2S5", "space_group": "Cm", "property": "relaxed structure and formation energy", "method": {"name": "r²SCAN", "program": "dft", "known_error": "On compounds other than oxides and halides in our tests, it missed measured formation enthalpies by 0.06 eV per atom and volumes by 1.6% on average. Its competing phases and elements may have used one too. Put on one zero, their energies agreed within 0.13 meV per atom in nine of ten, but about one magnetic run in fifty ended in another state."}, "notes": ["A learned potential took the relaxation's first steps, and DFT finished it. No distortion of lower symmetry was looked for, except any that an order of spins or orbitals brings, so the crystal may be unstable against one.", "The values with spin–orbit coupling rest on a further run, with no atom moved. All the others leave it out.", "The hull is built from a list of measured and predicted phases of these elements, in the same method. Most of those were relaxed by a learned potential and then loosely by DFT, which in a few left the potential's cell as it was.", "In our tests the cohesive energies of 22 transition metals missed by 0.4 eV per atom on average, and a compound carries its elements' errors in proportion.", "A label such as Cu1 counts that element's sites, in the structure's order.", "Our list of phases has no other structure of this formula, so none was compared.", "r²SCAN puts Cu's and Ag's filled d levels too high, so such a compound's gap is typically 0.6 to 1.1 eV too narrow, and can close."], "caution": "Some of these results are doubtful; see the notes after them.", "structure": {"cell": {"a": 20.693, "b": 3.966, "c": 5.594, "beta": 105.4}, "sites": [["Cu", "2a", 0, 0, 0], ["Cu", "2a", 0.1904, 0, 0.1943], ["Hg", "2a", 0.4031, 0, 0.4162], ["In", "2a", 0.5949, 0, 0.6054], ["In", "2a", 0.7924, 0, 0.8068], ["S", "2a", 0.0946, 0, 0.3321], ["S", "2a", 0.2857, 0, 0.526], ["S", "2a", 0.4997, 0, 0.7936], ["S", "2a", 0.6939, 0, 0.9818], ["S", "2a", 0.9012, 0, 0.1216]], "relaxed_in": "r²SCAN", "before_relaxation": {"source": "a calculated one, made by putting other elements into a structure from the Materials Project or the Crystallography Open Database and relaxing it with the learned potential PET-OMat", "space_group": "Cm", "cell": {"a": 20.858, "b": 4.014, "c": 5.645, "beta": 105.62}, "sites": [["Cu", "2a", 0, 0, 0], ["Cu", "2a", 0.1904, 0, 0.196], ["Hg", "2a", 0.4026, 0, 0.4174], ["In", "2a", 0.5953, 0, 0.6085], ["In", "2a", 0.793, 0, 0.8101], ["S", "2a", 0.095, 0, 0.3345], ["S", "2a", 0.2857, 0, 0.5291], ["S", "2a", 0.5002, 0, 0.7967], ["S", "2a", 0.6945, 0, 0.9865], ["S", "2a", 0.9024, 0, 0.1259]]}}, "values": {"formation_energy_eV_per_atom": -0.547, "energy_above_hull_meV_per_atom": 13, "cohesive_energy_eV_per_atom": 3.33, "band_gap_eV": 0.0, "states_at_fermi_level_per_eV_per_atom": 0.005, "unenhanced_sommerfeld_coefficient_mJ_per_K2_per_mol_of_atoms": 0.011, "density_g_per_cm3": 5.39, "volume_Å3_per_atom": 22.13, "magnetic_order": "none", "formation_energy_with_spin_orbit_eV_per_atom": -0.55, "band_gap_with_spin_orbit_eV": 0.0, "states_at_fermi_level_with_spin_orbit_per_eV_per_atom": 0.005, "dimensions_of_bonding": 3, "is_polar": true, "nearest_neighbours_Å": {"Cu–S": 2.29, "In–S": 2.46, "Hg–S": 2.49}, "neighbours": {"Cu1 and Cu2": "4 S at 2.29 to 2.32 Å [CuS₄ tetrahedron, angles 105 to 120°]", "Hg": "4 S (1 at 2.49, 2 at 2.57 and 1 at 2.66 Å) [HgS₄ tetrahedron, angles 101 to 115°]", "In1 and In2": "4 S at 2.46 to 2.52 Å [InS₄ tetrahedron, angles 102 to 114°]", "S1 and S4": "2 Cu at 2.31 to 2.32 Å and 2 In at 2.48 to 2.52 Å", "S2": "1 Cu at 2.32 Å, 2 In at 2.51 Å and 1 Hg at 2.66 Å", "S3": "2 Cu at 2.29 Å, 1 In at 2.47 Å and 1 Hg at 2.49 Å", "S5": "1 Cu at 2.32 Å, 1 In at 2.46 Å and 2 Hg at 2.57 Å"}, "shortest_distances_of_other_pairs_Å": {"Cu–Cu": 3.8, "Hg–In": 3.83, "Cu–In": 3.87, "Cu–Hg": 3.89, "In–In": 3.94, "Hg–Hg": 3.97}, "lowest_mixture_of_other_formulas": [{"formula": "CuInS2", "space_group": "I-42d", "share_of_atoms": 0.8, "formation_energy_eV_per_atom": -0.64, "structure_is_from": "the Materials Project"}, {"formula": "HgS", "space_group": "P3_221", "share_of_atoms": 0.2, "formation_energy_eV_per_atom": -0.24, "structure_is_from": "the Materials Project"}], "energy_above_that_mixture_meV_per_atom": 13}, "notes_on_the_results": {"notes": ["The states at the Fermi level are averaged over about 0.1 eV. The mesh of k-points doesn't resolve so few, so they and the Sommerfeld coefficient are only rough.", "Through its 4 S, Cu1 shares corners with 3 Cu (Cu–S–Cu 111 to 120°), 4 Hg and 5 In. Through its 4 S, Cu2 shares corners with 3 Cu (Cu–S–Cu 111 to 117°), 1 Hg and 8 In. Through its 4 S, Hg shares corners with 5 Cu, 2 Hg (Hg–S–Hg 101°) and 5 In. Through its 4 S, In1 shares corners with 8 Cu, 1 Hg and 3 In (In–S–In 104 to 105°). Through its 4 S, In2 shares corners with 5 Cu, 4 Hg and 3 In (In–S–In 104°).", "The formation energy is relative to fcc Cu, solid Hg, tetragonal In and orthorhombic S₈.", "No lower state came from starting with parallel spins.", "Any gap is under 0.05 eV, as the valence and conduction bands touch or nearly do. They are at most 0.01 eV apart.", "With spin–orbit coupling any gap is at most 0.01 eV."]}, "run_times": {"relaxation_and_ground_state": ["The learned potential PET-MAD, first guess at the structure, which DFT may not use (10 atoms): 12 s on 4 vCPUs (Intel Xeon).", "r²SCAN single point, 5 runs (10 atoms): from 20 s (40 k-points, spin-polarised) to 2.7 min (405 k-points) on 4 vCPUs, summing to 4.8 min.", "r²SCAN relaxation (10 atoms, 200 k-points, 5 steps): 57 s on 4 vCPUs (Intel Xeon 6975P-C).", "r²SCAN single point with band energies, 2 runs (10 atoms, 192 k-points): 34 s (bands at 16 k-points) and 55 s (bands at 265 k-points) on 4 vCPUs.", "r²SCAN single point with density of states (10 atoms, 100 k-points, 800-point k-mesh for the density of states): 41 s on 4 vCPUs (AMD EPYC 9R45).", "r²SCAN+SOC single point with density of states (10 atoms, 100 k-points, 800-point k-mesh for the density of states): 11 s on one H100 GPU.", "r²SCAN+SOC single point with band energies (10 atoms, 100 k-points, bands at 11 k-points): 71 s on 4 vCPUs (Intel Xeon 6975P-C).", "Together these used 37 vCPU-minutes and 11 s of an H100."]}}